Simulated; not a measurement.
{"formula": "Fe15Pd", "space_group": "Pm-3m", "property": "magnetocrystalline anisotropy and orbital moments", "method": {"name": "r²SCAN with spin–orbit coupling, by second variation with a local stand-in for r²SCAN's exchange–correlation kernel in the spins' response", "program": "dft", "known_error": "We haven't tested its orbital moments against measurements."}, "notes": ["Orbital moments are means over a site's atoms, within atomic spheres, in second variation, and positive where parallel to the atom's spin.", "The finest k-mesh has 256 points, with 112 empty bands and a smearing of 0.1 eV.", "An element's sites are numbered as they come in the structure.", "The remaining notes are on the crystal's structure and ground state.", "r²SCAN puts the magnetic metals Cr, Fe and Co too low in energy beside many of their compounds, so one that has been made can seem unstable, most of all where that element is among its competing phases.", "r²SCAN can give a metal moments that are too large, or that the real one lacks, and can choose the wrong order."], "structure": {"cell": {"a": 5.763}, "sites": [["Fe", "1a", 0, 0, 0], ["Fe", "3c", 0, 0.5, 0.5], ["Fe", "3d", 0.5, 0, 0], ["Fe", "8g", 0.2455, 0.2455, 0.2455], ["Pd", "1b", 0.5, 0.5, 0.5]], "relaxed_in": "r²SCAN", "starting_structure": "a calculated one, made by putting other elements into a structure from the Materials Project or the Crystallography Open Database and relaxing it with the learned potential PET-OMat"}, "values": {"anisotropy_constant_MJ_per_m3": null, "spin_magnetisation_T": 2.46, "orbital_moments_μB": {"spins along a": {"Fe1": 0.037, "Fe2": 0.039, "Fe3": 0.038, "Fe4": 0.041, "Pd": 0.043}}}, "ground_state": {"method": "r²SCAN", "program": "dft", "energy_above_hull_meV_per_atom": 1, "magnetic_order": "ferromagnetic"}, "notes_on_the_results": {"notes": ["Spin–orbit coupling is added to the collinear state by second variation. In r²SCAN the spin moments within atomic spheres are Fe1 2.68, Fe2 2.75, Fe3 2.77, Fe4 2.87, Pd 0.50 μB.", "The crystal and its order are cubic, so to second order in the coupling no direction is favoured. The fourth-order constant that is left isn't calculated. In a metal it is usually some hundredths of a MJ/m³, but can be much more where an atom has a large orbital moment."]}, "run_times": {"this_property": ["r²SCAN single point with force-theorem magnetic anisotropy (16 atoms, 256 k-points, spin-polarised): 35 s on 16 vCPUs (AMD EPYC)."]}}